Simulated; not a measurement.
{"formula": "Rb2MgNp2S6", "space_group": "C2/m", "property": "orbital make-up of the electronic states", "method": {"name": "r²SCAN+rVV10, with Löwdin's projections of the states", "program": "our DFT code", "known_error": "In our tests on 61 crystals, our DFT code and VASP agreed within 0.05 eV on a centre and 1 point on a share nine times in ten, but another choice of orbitals often changes a share by 10 to 60% of itself, and typically moves a centre by 0.1 eV, or by 0.3 for an early metal's d and 0.7 for a metal's p."}, "notes": ["Our DFT code projects the states on free atoms' orbitals, made orthogonal by Löwdin's method, and our own script averages over energy, so counts and shares are approximate.", "A shell's centre is the mean energy of the middle 80% of its filled states, over all its element's atoms, and its marks are the means around their 10% and 90% points. Its count includes its share of the bonds, so a formally empty shell has one too.", "Energies are from the valence-band top, and states are counted down to −12 eV, or −17 for Rb 4p, Np 6d and S 3p. A shell may have gaps between its marks, so its centre is a mean and needn't be a level. Weight in a distant band can pull a mark far out, and the centre too.", "In reality the 5f states of Np are much changed by spin–orbit coupling and by correlation, which are left out, so their figures are only a rough guide.", "The shares of the highest filled and the lowest empty state are means over any states that are degenerate with them. Those within 0.3 eV can differ, since a flatter band nearby can outweigh that state.", "The rest of the states lies in shells that aren't named, such as most elements' outer s, or in no orbital, as between the atoms. Most metals' empty p shells aren't projected on, so their neighbours' counts and shares take in part of that weight.", "The d shell of Np is wide enough to take in part of the neighbours' states, so its weight in the filled states can be too high.", "These states are calculated without spin–orbit coupling, which would split Rb 4p.", "The remaining notes are on the crystal's structure and ground state.", "A partly filled 5f shell has several states in r²SCAN, and a calculation can end in one that is up to 0.1 eV per atom above the lowest, with another gap and another ranking of the magnetic orders.", "The ground state's moments on neptunium are the spins alone, without the orbital moments that spin–orbit coupling brings. The real moments on neptunium, and their order, may be quite different, or they may vanish.", "r²SCAN puts the filled 5f levels of neptunium too high and the empty ones too low, so the real gap may be much wider than r²SCAN's.", "r²SCAN+rVV10 can choose the wrong magnetic order, or give one to a crystal that really has none."], "values": {"filled_shells": {"Rb 4p": {"electrons_per_atom": 6.0, "centre_eV": -10.53, "lower_mark_eV": -11.1, "upper_mark_eV": -10.3}, "Np 6d": {"electrons_per_atom": 2.3, "centre_eV": null, "lower_mark_eV": null, "upper_mark_eV": -1.5}, "Np 5f": {"electrons_per_atom": 3.9, "centre_eV": -0.66, "lower_mark_eV": -1.9, "upper_mark_eV": -0.1}, "S 3p": {"electrons_per_atom": 4.8, "centre_eV": -1.93, "lower_mark_eV": -3.2, "upper_mark_eV": -1.0}}, "shares_within_0.3_eV_of_the_valence_band_top_percent": {"Np 5f": 74, "S 3p": 24, "Np 6d": 1, "the rest": 2}, "shares_within_0.3_eV_of_the_conduction_band_bottom_percent": {"Np 5f": 87, "Np 6d": 5, "S 3p": 5, "the rest": 3}, "shares_of_the_highest_filled_state_percent": {"Np 5f": 70, "S 3p": 28, "the rest": 2}, "shares_of_the_lowest_empty_state_percent": {"Np 5f": 90, "Np 6d": 5, "S 3p": 2, "the rest": 3}}, "structure": {"cell": {"a": 6.841, "b": 11.846, "c": 8.06, "beta": 106.07}, "sites": [["Rb", "4g", 0, 0.1641, 0], ["Mg", "2c", 0, 0, 0.5], ["Np", "4h", 0, 0.3338, 0.5], ["S", "4i", 0.2669, 0, 0.316], ["S", "8j", 0.2269, 0.1668, 0.6865]], "relaxed_in": "r²SCAN+rVV10", "starting_structure": "a calculated one from the Alexandria database"}, "ground_state": {"method": "r²SCAN+rVV10", "program": "our DFT code", "energy_above_hull_meV_per_atom": 16, "magnetic_order": "antiferromagnetic"}, "notes_on_the_results": {"notes": ["Part of Np 6d lies far down, among the s bands, which pull its lower mark down to −11.8 eV, and can pull its centre too, which comes out at −4.11 eV, so neither is given as a value.", "The highest energy at which Rb 4p holds most of the states is −10.16 eV, and the next band begins 6.20 eV above that."]}, "run_times": {"this_property": ["Our DFT code, r²SCAN+rVV10 single point with density of states (22 atoms, 48 k-points, 280-point k-mesh for the density of states, spin-polarised): 7.9 min on 16 vCPUs (Intel Xeon)."]}}